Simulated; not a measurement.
{"formula": "MnRu5", "space_group": "P-62m", "property": "electric field gradients and quadrupole couplings", "method": {"name": "r²SCAN", "program": "dft", "known_error": "In our tests on 74 crystals, none a known magnet or with a U, 83 quadrupole couplings lay typically 10% from the measured ones, but small ones can be far off, and in four salts with nearly degenerate d orbitals Fe's Mössbauer splittings were mostly 1.6 to 3 times too large."}, "notes": ["The gradients are for atoms at rest. Vzz is the tensor's principal value of largest size. A coupling is the size of eQVzz/h, for the isotope's tabulated quadrupole moment Q (Stone, IAEA, INDC(NDS)-0833, 2021). A site's number counts its element's sites in the structure's order.", "The remaining notes are on the crystal's structure and ground state.", "A non-collinear magnetic order, of which none was calculated, may be lower.", "r²SCAN can give a metal moments that are too large, or that the real one lacks, and can choose the wrong order."], "caution": "Some of these results are doubtful; see the notes after them.", "values": {"sites": {"Mn": {"Vzz_1e21_V_per_m2": 0.78, "asymmetry": 0.91, "Vzz_axis": "at right angles to c", "isotope": "55Mn", "quadrupole_coupling_size_MHz": 6.24, "highest_NQR_line_MHz": 1.68}, "Ru1": {"Vzz_1e21_V_per_m2": -3.43, "asymmetry": 0.19, "isotope": "101Ru", "quadrupole_coupling_size_MHz": 38.2, "highest_NQR_line_MHz": 11.4}, "Ru2": {"Vzz_1e21_V_per_m2": 1.38, "asymmetry": 0.81, "isotope": "101Ru", "quadrupole_coupling_size_MHz": 15.3, "highest_NQR_line_MHz": 4.18}}}, "structure": {"cell": {"a": 4.657, "c": 4.282}, "sites": [["Mn", "1a", 0, 0, 0], ["Ru", "2c", "1/3", "2/3", 0], ["Ru", "3g", 0.3329, 0, 0.5]], "relaxed_in": "r²SCAN", "starting_structure": "a calculated one from the Alexandria database"}, "ground_state": {"method": "r²SCAN", "program": "dft", "energy_above_hull_meV_per_atom": 46, "magnetic_order": "antiferromagnetic"}, "notes_on_the_results": {"notes": ["At Mn, a coarser mesh of k-points changes the gradient by 8%.", "By Löwdin's projections, Mn's d orbitals hold 5.64 electrons, and dxy + dx²−y² − (dxz + dyz)/2 − dz² is +0.01, with z along the axis of Vzz. These counts move charge from anions to cations, so they compare only between sites with like neighbours, and to about 0.03 electron. A positive imbalance makes Vzz more positive, but uneven p orbitals, which aren't counted, often outweigh it.", "At Ru1 and Ru2, a coarser mesh of k-points may change the gradient by up to a quarter, or by 0.04 × 10²¹ V/m² where it is small.", "The gradients are those of the magnetic state, whose order, uneven filling of the orbitals or slight distortion can give a site a gradient or an asymmetry that the structure's symmetry forbids. Where it makes a site's atoms differ, the largest is given. Vzz runs from −1.21 to +1.38 at Ru2. An NQR line leaves out the hyperfine field of that order, which would split it.", "Where the asymmetry is near 1, Vzz's sign and axis say little.", "The remaining notes are on the crystal's structure and ground state.", "In its magnetic order, a distortion shifts atoms by up to 0.01 Å, which is averaged out in the structure that is given."]}, "run_times": {"this_property": ["r²SCAN single point with electric field gradients, 2 runs (12 atoms, spin-polarised): 45 s (540 k-points) and 86 s (1,188 k-points) on 16 vCPUs (AMD EPYC).", "r²SCAN single point (12 atoms, 540 k-points, spin-polarised): 62 s on 16 vCPUs (AMD EPYC).", "Together these used 51 vCPU-minutes."]}}